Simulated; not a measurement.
{"formula": "YScO3", "space_group": "P6_3cm", "property": "point defect", "of": {"defect": "N on O's site", "site": ["O", "4b", "1/3", "2/3", 0.2532]}, "method": {"name": "HSE06 supercell at one k-point, with the atoms held where r²SCAN left them after a search in PBEsol, and corrected for its size", "program": "VASP 6.6.1, with our DFT code for the band gap and the permittivities, and pydefect 0.10.1 for the correction"}, "notes": ["Only the nearest neighbours are listed, so longer bonds may be left out.", "The remaining notes are on the crystal's structure and ground state.", "The gap in r²SCAN is typically 20 to 30% too narrow, by our tests."], "caution": "Some of these results are doubtful; see the notes after them.", "values": {"host_band_gap_eV": 4.88, "stable_charges": null, "transition_levels": [{"charges": "+3/+2", "above_valence_band_eV": 0.8, "below_conduction_band_eV": 4.07}, {"charges": "+2/0", "above_valence_band_eV": null, "below_conduction_band_eV": null}, {"charges": "0/-1", "above_valence_band_eV": 2.05, "below_conduction_band_eV": 2.83}]}, "structure": {"cell": {"a": 6.168, "c": 12.178}, "sites": [["Y", "2a", 0, 0, 0], ["Y", "4b", "1/3", "2/3", 0.0382], ["Sc", "6c", 0.3337, 0, 0.2726], ["O", "2a", 0, 0, 0.2979], ["O", "4b", "1/3", "2/3", 0.2532], ["O", "6c", 0.3081, 0, 0.105], ["O", "6c", 0.3588, 0, 0.4392]], "relaxed_in": "r²SCAN", "starting_structure": "a calculated one from the Materials Project"}, "ground_state": {"method": "r²SCAN", "program": "our DFT code", "energy_above_hull_meV_per_atom": 24, "magnetic_order": "none"}, "notes_on_the_results": {"notes": ["Charges from +3 to −1 were calculated, in a supercell of 90 atoms whose images lie 10.7 Å apart. There, at one mean-value k-point, away from Γ, VASP relaxed 22 defect structures with PBEsol, and then, with r²SCAN, the best at each charge that the defect held. A relaxation stops, often at its first step in the second functional, once it is predicted to gain under 4 meV more in the first or 8 meV in the second, and that gain is counted. One that runs out of steps may have up to 50 meV left. The size correction (after Kumagai and Oba) uses a static permittivity of 13.2 to 19.0 by axis. Of three sites it is on the one that is lowest at a charge of −1, by 0.02 and 0.85 eV in PBEsol. Its other charges were started only there, and on another site its levels may differ. Of the four sites that O has, only three were calculated.", "VASP then ran HSE06 on five of the defect's structures and on the perfect cell, with the atoms held. Those are the states that were stable in r²SCAN or might become so, and the hybrid hasn't tested any other charge. The valence-band top is the perfect cell's highest level, moved by r²SCAN's step from its k-point to the true top, and the gap of 4.9 eV is HSE06's by our DFT code.", "The study in r²SCAN has these doubts. The closed shell at a charge of +1 came out unstable beside a stable open one, from whose structure it wasn't started. So a lower form or spin of it may have been missed, and its energy and levels aren't settled. The hybrid ran only on its structures, so a level beside a charge of +1 isn't settled here either.", "As the Fermi level rises through the gap, the defect's charge seems to go from +3 to +2, then 0, then −1. (+3/+2) lies 0.80 eV above the valence-band top and 4.07 eV below the conduction-band bottom. (+2/0) isn't settled, and came out 1.32 eV above the valence-band top and 3.55 eV below the conduction-band bottom. It takes more than one electron at once, but there the charge +1 lies 0.07 eV higher, so near that a negative U isn't shown. (0/−1) lies 2.05 eV above the valence-band top and 2.83 eV below the conduction-band bottom.", "Counting from the valence-band top, the study from r²SCAN's energies, in the same gap, has (+3/+2) at 0.62 eV; (+2/0) at 1.15 eV; (0/−1) at 2.05 eV. Not all of that study's levels are settled.", "At a charge of −1, it has 3 Sc at 2.05 Å and 1 Y at 2.49 Å, where O had 3 Sc at 2.07 Å and 1 Y at 2.62 Å. At a charge of 0, with one unpaired electron and 67% of the atoms' spin on one N, it has 3 Sc at 2.12 Å, where O had 3 Sc at 2.07 Å and 1 Y at 2.62 Å (of which 1 Y is now 2.88 Å away). At a charge of +2, with one unpaired electron and 85% of the atoms' spin on one N and one O, it has 1 O at 1.37 Å and 1 Sc at 2.10 Å, where O had 3 Sc at 2.07 Å and 1 Y at 2.62 Å (of which 1 Y is now 3.13 Å away and 2 Sc are now 2.27 Å away), and lies 0.3 Å off the site, and one O atom has moved 1.3 Å towards the defect's site. At a charge of +3, it has 2 O at 1.42 to 1.49 Å and 1 Sc at 2.09 Å, where O had 3 Sc at 2.07 Å and 1 Y at 2.62 Å (of which 1 Y is now 2.85 Å away and 2 Sc are now 2.29 to 2.48 Å away), and lies 0.5 Å off the site, and one O atom has moved 1.7 Å towards the defect's site.", "At a charge of +2, HSE06 leaves a force of 0.8 eV/Å, net of any in the perfect cell, on an atom, so that state might gain up to some tenths of an eV by relaxing.", "HSE06 often makes so wide a gap too narrow, by a few tenths of an eV or, in the widest, by over 2 eV, so levels may lie further from one edge or both than is given, and one just inside the true gap may be missed.", "The remaining notes are on the crystal's structure and ground state.", "Another structure of this formula, one from the Materials Project in space group Pnma, lies 9 meV per atom below the crystal."], "on_the_method": {"known_error": "Only two deep acceptors' levels were checked, which were 0.06 and 0.13 eV deeper than measured."}}, "run_times": {"this_property": ["Our DFT code, r²SCAN single point (30 atoms, 32 k-points): 16 s on 4 vCPUs (AMD EPYC).", "Our DFT code, HSE06 single point with band energies (30 atoms, 18 k-points, bands at 1 k-point): 80 s on 16 vCPUs (AMD EPYC).", "Our DFT code, r²SCAN single point with band energies (30 atoms, 75 k-points, bands at 4 k-points): 20 s on 4 vCPUs (AMD EPYC).", "Our DFT code, r²SCAN DFPT Γ-point phonons, permittivity and Born charges with their ground state (30 atoms, 32 k-points, further k-points of its own for the field's response): 98 s on 16 vCPUs (AMD EPYC).", "pydefect, finite-size charge corrections, 27 runs: 2 to 3 s each on 4 vCPUs, summing to 67 s.", "Its runs, timed or not, include those on the perfect crystal, and the semilocal search for the defect's structures."]}}